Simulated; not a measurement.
{"formula": "PbTe", "space_group": "Fm-3m", "property": "the electronic and static permittivities, Born charges and optical vibrations at Γ", "method": {"name": "the dielectric response, starting from the crystal as relaxed in LDA", "program": "our DFT code", "run_in": "LDA", "as_run": ["Our DFT code calculated the response to a field and the vibrations at Γ by perturbation theory in LDA, for the relaxed crystal."], "by_quantity": ["birefringence: LDA, of the electrons alone, at long wavelengths; in size", "refractive index: LDA, of the electrons alone, at long wavelengths"], "in_general": "Perturbation theory gives the electronic permittivity and, except in most magnets, the Born charges. Where it can't take the ground state's functional, another stands in. Harmonic vibrations give the ions' part. Against measurements, r²SCAN's electronic permittivity was typically 5% off (HSE06's 2%), at worst 31% high or 66% low, and the top frequency 3%. Across 120 crystals, r²SCAN's static permittivity was typically 4% off below 20, and 21% above. Our DFT code gives the electrons' response and force constants. A repeat uses VASP. Our own scripts take slopes where runs give only forces or Berry phases, impose symmetry and sum rules, find the modes, and apply Gonze and Lee's formulas."}, "notes": ["Our DFT code calculated the response to a field and the vibrations at Γ by perturbation theory in LDA, for the relaxed crystal."], "caution": "Some of these results are doubtful; see the notes after them.", "values": {"electronic_permittivity": 32.91, "static_permittivity": 193.1, "refractive_index": 5.737, "birefringence": 0, "lowest_optical_vibration_at_Γ_in_cm⁻¹": 47, "highest_vibration_at_Γ_without_the_longitudinal_shift_in_cm⁻¹": 47, "highest_vibration_at_Γ_with_the_longitudinal_shift_in_cm⁻¹": 114}, "structure": {"cell": {"a": 6.38}, "sites": [["Pb", "4a", 0, 0, 0], ["Te", "4b", 0.5, 0.5, 0.5]], "relaxed_in": "LDA", "starting_structure": "a measured one from the Crystallography Open Database"}, "notes_on_the_results": {"notes": ["Electronic permittivity ε∞, with the ions held: 32.91. Well below the gap and above the vibrations, the mean gives a refractive index of 5.737. In LDA, whose gaps are usually too narrow, the least direct gap is only 0.57 eV, and spin–orbit coupling is left out, so the index and the figures that follow from it may be far off.", "Born charges in e, as means over directions: Pb +6.07, Te −6.07.", "Static permittivity, with the ions free and the cell held: 193. The ions' part comes from the vibration at 47 cm⁻¹, whose kinetic energy is 62% Te and 38% Pb.", "Optical vibrations at Γ, without the longitudinal shift, in cm⁻¹: 47* (×3). Those marked * are infrared-active. With the field that a long polar wave brings, the highest frequency in any direction is 114 cm⁻¹."], "on_the_method": {"caveats": ["In LDA, whose gaps are usually too narrow, the least direct gap is only 0.57 eV, and spin–orbit coupling is left out, so the index and the figures that follow from it may be far off."]}}, "run_times": {"this_calculation": ["Our DFT code, LDA DFPT Γ-point phonons, permittivity and Born charges with their ground state (2 atoms, 8×8×8 k-mesh, 12×12×12 k-mesh for the field's response in a reduced basis): 80 s on 4 vCPUs (Intel Xeon).", "Our DFT code, LDA DFPT Γ-point phonons with their ground state (2 atoms, 13×13×13 k-mesh): 51 s on 4 vCPUs (Intel Xeon).", "Together these used 8.7 vCPU-minutes."]}}